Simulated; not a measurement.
{"formula": "As2SeS2", "space_group": "P2_1/c", "property": "point defect", "of": {"defect": "Co on As's site", "site": ["As", "4e", 0.053, 0.1288, 0.2785]}, "method": {"name": "r²SCAN+rVV10 supercell at one k-point, searched from several starting structures in PBEsol, corrected for its size, and set against HSE06's band edges", "program": "VASP 6.6.1, with our DFT code for the band edges and the permittivity, and pydefect 0.10.1 for the correction", "known_error": "Twenty-nine levels of Ti to Cu, nearly all in tetrahedral semiconductors, were 0.2 eV from measured ones on average, but both in gaps of over 3.5 eV were 0.8 too high; formation energies were 0.5 eV off for Schottky and Frenkel pairs, nearly all in halides, and a like calculation of neutral oxygen vacancies was 0.8 eV off."}, "notes": ["Charges from +4 to −2 were calculated, in a supercell of 60 atoms whose images lie 9.5 Å apart. There, at one mean-value k-point, away from Γ, VASP relaxed 36 defect structures with PBEsol, and then, with r²SCAN+rVV10, the best at each charge that the defect held. A relaxation stops, often at its first step in the second functional, once it is predicted to gain under 4 meV more in the first or 8 meV in the second, and that gain is counted. One that runs out of steps may have up to 50 meV left. The size correction (after Kumagai and Oba) uses a static permittivity of 7.8 to 15.4 by axis. Of two sites it is on the one that is lowest at a charge of 0, by 0.02 eV in PBEsol. Its other charges were started only there, and on another site its levels may differ.", "An electron that might trap itself beside it wasn't sought. Only the nearest neighbours are listed, so longer bonds may be left out.", "The remaining notes are on the crystal's structure and ground state.", "The gap in r²SCAN+rVV10 is typically 20 to 30% too narrow, by our tests."], "caution": "Some of these results are doubtful; see the notes after them.", "structure": {"cell": {"a": 4.483, "b": 9.458, "c": 11.921, "beta": 107.48}, "sites": [["As", "4e", 0.053, 0.1288, 0.2785], ["As", "4e", 0.2881, 0.673, 0.9833], ["Se", "4e", 0.1802, 0.0825, 0.6633], ["S", "4e", 0.0602, 0.7044, 0.5987], ["S", "4e", 0.3688, 0.6313, 0.3831]], "relaxed_in": "r²SCAN+rVV10", "starting_structure": "a calculated one from the Alexandria database"}, "values": {"stable_charges": null, "transition_levels": null, "formation_energy_with_fermi_level_at_valence_band_top_eV": null, "formation_energy_with_fermi_level_in_mid_gap_eV": null}, "ground_state": {"method": "r²SCAN+rVV10", "program": "our DFT code", "energy_above_hull_meV_per_atom": 20, "magnetic_order": "none"}, "notes_on_the_results": {"notes": ["The band edges are HSE06's, by our DFT code, 1.8 eV apart. Aligned by the mean electrostatic potential, HSE06's valence-band top lies 0.31 eV below r²SCAN+rVV10's, and its conduction-band bottom 0.25 eV above r²SCAN+rVV10's, whose gap is 1.23 eV with the supercell's settings. Unless it is said below, a deep level stays put while those edges move, so its depth changes by that edge's shift.", "The defect's levels aren't settled, since at a charge of +4 and +3 the whole cell rearranged. Started from the same rearrangement, the perfect supercell gains nothing that matters in PBEsol, so the rearrangement is the defect's own, and reaches too far for this cell.", "The study goes on without counting those runs of the defect, so none of the numbers below is settled. That leaves no calculated state at a charge of +4 and +3, though one there may be stable. It may lie far lower, so any formation energy below may be far too high, and any charge beyond those that were calculated is a guess. As the Fermi level rises through the gap, the defect's charge goes from 0 to −1. (0/−1) lies 0.95 eV above the valence-band top and 0.85 eV below the conduction-band bottom.", "At a charge of 0, with two unpaired electrons and 88% of the atoms' spin on one Co, it has 2 S at 2.15 Å and 2 Se at 2.37 to 2.49 Å, where As had 2 S at 2.26 to 2.31 Å and 1 Se at 2.45 Å, and lies 0.7 Å off the site. At a charge of −1, with three unpaired electrons and 86% of the atoms' spin on one Co, it has 2 S at 2.20 Å and 1 Se at 2.42 Å, where As had 2 S at 2.26 to 2.31 Å and 1 Se at 2.45 Å, and lies 0.6 Å off the site.", "Formation energy, not settled: 1.77 eV with the Fermi level in mid-gap (1.77 eV at the valence-band top and 0.93 eV at the conduction-band bottom), under the conditions of growth that favour the defect most, with chemical potentials, counted from the elements at 0 K, of −1.20 eV for Co and −0.19 eV for As, in equilibrium with solid As₂S₃ from the Materials Project, solid CoS₂ from the Materials Project and solid CoAsS from the Materials Project. These energies put the crystal 12 meV per atom above its competing phases of other formulas, which is within the functional's error, so it is taken as level with them, which narrows the chemical potentials' range or fixes them.", "At a charge of −1 the defect can capture a hole from the valence-band top, which frees 0.95 eV. Its luminescence isn't settled, since its levels aren't, so these numbers are only for information. The atoms then move, by 5.5 amu^½ Å in mass-weighted distance, and give 0.37 eV to phonons, so the emission peaks at 0.57 eV. Of that relaxation, 0.05 eV is the correction for the cell's size, mostly for the ions' polarisation beyond it. The motion and its forces are only those within the cell. By the forces that set off that motion, the phonons' mean energy is 19 meV, and so the Huang–Rhys factor is 19. That makes the band 0.20 eV wide at half its height in the cold, and 0.33 eV at 300 K. The two states' parabolas cross 0.22 eV up, which is the classical barrier to capture without light. Any error in HSE06's gap passes into these energies.", "At a charge of +4 and +3 at least one starting structure didn't settle, or rearranged the whole cell, and is left out. Where Co has a partly filled d or f shell, its levels are less sure, since r²SCAN misplaces such a shell.", "These further numbers aren't settled. States at a charge of +4 and +3 aren't counted, since the whole cell rearranged. If they are counted, then by r²SCAN+rVV10's own states, at +4, +3, +2, +1, 0, −1 and −2, the uncounted state at a charge of +4 misses being stable by 1.52 eV, and the uncounted state at a charge of +3 misses being stable by 0.94 eV. A carrier in a wide orbital is counted from its band edge there, and moves with it from r²SCAN to HSE06. The energy of so spread a hole depends on the cell. At its one k-point, the perfect crystal's highest filled level lies 0.13 eV below the valence-band top.", "The remaining notes are on the crystal's structure and ground state.", "The crystal lies 20 meV per atom above another structure of this formula, one from our own calculations in space group P2_1/c too but with its atoms arranged differently."]}, "run_times": {"this_property": ["Our DFT code, r²SCAN single point, 2 runs (20 atoms): 12 s (20 k-points) and 32 s (84 k-points) on 4 vCPUs (Intel Xeon 6975P-C).", "Our DFT code, r²SCAN single point with band energies, 2 runs (20 atoms, 20 k-points): 24 s (bands at 19 k-points) and 32 s (bands at 63 k-points) on 4 vCPUs.", "Our DFT code, r²SCAN single point with band energies (20 atoms, 48 k-points, bands at 4 k-points): 7 s on 16 vCPUs (AMD EPYC).", "Our DFT code, HSE06 single point with band energies (20 atoms, 45 k-points, bands at 2 k-points): 4.6 min on 32 vCPUs (AMD EPYC).", "Our DFT code, r²SCAN DFPT Γ-point phonons, permittivity and Born charges with their ground state (20 atoms, 48 k-points, further k-points of its own for the field's response): 8 s on one H100 GPU.", "pydefect, finite-size charge corrections, 39 runs: 2 to 4 s each on 4 vCPUs, summing to 92 s.", "Its runs, timed or not, include those on the perfect crystal, and any on an element, but not those behind its hull of competing phases."]}}